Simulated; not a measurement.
{"formula": "Ag3Au6In", "space_group": "P2_1/m", "property": "orbital make-up of the electronic states", "method": {"name": "r²SCAN, with Löwdin's projections of the states", "program": "our DFT code", "known_error": "In our tests on 61 crystals, our DFT code and VASP agreed within 0.05 eV on a centre and 1 point on a share nine times in ten, but another choice of orbitals often changes a share by 10 to 60% of itself, and typically moves a centre by 0.1 eV, or by 0.3 for an early metal's d and 0.7 for a metal's p."}, "notes": ["Our DFT code projects the states on free atoms' orbitals, made orthogonal by Löwdin's method, and our own script averages over energy, so counts and shares are approximate.", "A shell's centre is the mean energy of the middle 80% of its filled states, over all its element's atoms, and its marks are the means around their 10% and 90% points. Its count includes its share of the bonds, so a formally empty shell has one too.", "Energies are from the Fermi level, and states are counted down to −12 eV, or −17 for In 5s and In 5p. A shell may have gaps between its marks, so its centre is a mean and needn't be a level. Weight in a distant band can pull a mark far out, and the centre too.", "Densities of states are of both spins, and are converged to about 5%, except beside narrow peaks and in dips. Those at the Fermi level are averaged over about 0.1 eV, so beside a steep edge they take in its tail.", "These states are calculated without spin–orbit coupling, which would split Au 5d and In 5p."], "caution": "Some of these results are doubtful; see the notes after them.", "values": {"filled_shells": {"Ag 4d": {"electrons_per_atom": 9.9, "centre_eV": -4.58, "lower_mark_eV": -6.2, "upper_mark_eV": -3.0}, "Au 5d": {"electrons_per_atom": 9.7, "centre_eV": -4.49, "lower_mark_eV": -6.3, "upper_mark_eV": -2.7}, "In 5s": {"electrons_per_atom": 1.3, "centre_eV": -6.15, "lower_mark_eV": -9.5, "upper_mark_eV": -0.9}, "In 5p": {"electrons_per_atom": 2.4, "centre_eV": -4.39, "lower_mark_eV": -7.9, "upper_mark_eV": -0.6}}, "states_at_the_fermi_level_per_eV_per_atom": 0.27, "mean_states_per_eV_per_atom_in_ranges_from_the_fermi_level": {"−1.5 to 0 eV": 0.27, "−0.3 to 0 eV": 0.29, "0 to 0.3 eV": 0.27, "0 to 1.5 eV": 0.27}, "shares_at_the_fermi_level_percent": {"Au 5d": 19, "In 5p": 13, "In 5s": 6, "Ag 4d": 5, "the rest": 57}, "states_at_the_fermi_level_per_eV_per_atom_of_its_element": {"Ag 4d": 0.042, "Au 5d": 0.083, "In 5s": 0.16, "In 5p": 0.36}}, "structure": {"cell": {"a": 9.296, "b": 4.145, "c": 9.274, "beta": 91.12}, "sites": [["Ag", "2e", 0.0517, 0.25, 0.3993], ["Ag", "2e", 0.2488, 0.25, 0.0075], ["Ag", "2e", 0.8455, 0.25, 0.7982], ["Au", "2e", 0.138, 0.25, 0.7052], ["Au", "2e", 0.3553, 0.25, 0.3083], ["Au", "2e", 0.5506, 0.25, 0.9015], ["Au", "2e", 0.6598, 0.25, 0.1908], ["Au", "2e", 0.7541, 0.25, 0.4981], ["Au", "2e", 0.9537, 0.25, 0.0965], ["In", "2e", 0.4358, 0.25, 0.616]], "relaxed_in": "r²SCAN", "starting_structure": "a calculated one from the Alexandria database"}, "ground_state": {"method": "r²SCAN", "program": "our DFT code", "energy_above_hull_meV_per_atom": 23, "magnetic_order": "none"}, "notes_on_the_results": {"notes": ["Within 1.5 eV of the Fermi level the density of states, per eV and atom and averaged over about 0.1 eV, is highest (0.31) at −0.30 eV. Within 1.5 eV of the Fermi level it is lowest (0.23) at −1.05 eV.", "The rest of the states lies in shells that aren't named, such as most elements' outer s, or in no orbital, as between the atoms. At the Fermi level it is so large that the named shells are a poor description. Most metals' empty p shells aren't projected on, so their neighbours' counts and shares take in part of that weight."]}, "run_times": {"this_property": ["Our DFT code, r²SCAN single point with density of states (20 atoms, 144 k-points, 784-point k-mesh for the density of states): 2.4 min on 16 vCPUs (Intel Xeon)."]}}